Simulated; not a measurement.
{"reaction": "[B(vinyl)3]2 → 2 B(vinyl)3", "what": "Splitting the dimer of trivinylborane, in the gas", "ligands": {"vinyl": "vinyl"}, "about": "Each species is calculated as one uncharged molecule in vacuum, in its lowest form found, whatever its form in a real solid, liquid or vapour. Molecules are chosen to fill series, and some have never been made.", "series": ["Splitting the dimer of M(vinyl)3, in the gas", "Splitting the dimer of BZ3, in the gas"], "method": {"program": "The DFT code, in Gaussian basis sets, with all electrons and scalar relativity (X2C).", "structures": "Shapes, conformers and spins were searched with the learned potential OrbMol-v2. The lowest few of each spin were then relaxed in PBE0-D3(BJ), which also gave the harmonic vibrations. That used x2c-TZVPPall on C and H, and the energies' basis on other atoms.", "energies": "Single points on those structures, each with a search for lower electronic states, in x2c-TZVPPall (quadruple zeta from K on) with added diffuse functions, and with no counterpoise correction. Open shells are unrestricted, and so is a singlet where that lowers it. Each species has the spin that is lowest in ωB97M-V, which is the main method. ωB97M(2) is a double hybrid.", "CCSD(T)": "On restricted Hartree–Fock orbitals, in x2c-TZVPPall, plus MP2's change on going to x2c-QZVPPall with added diffuse functions. Hf to Hg instead have cc-pwCVTZ-PP and cc-pwCVQZ-PP, with core potentials. The valence is correlated, with any shells just under it, and the rest is frozen. It isn't extrapolated to a complete basis.", "thermal_terms": "An ideal gas at 1 bar, of rigid rotors with PBE0-D3(BJ)'s unscaled harmonic vibrations. The entropy of modes under about 100 cm⁻¹ is damped by Grimme's formula. Only one conformer counts, so entropies and free energies of floppy molecules are rough. All the methods share these terms, and the spin–orbit shift.", "charges_and_bond_orders": "Intrinsic charges and spin populations come from the DFT code's own form of intrinsic atomic orbitals, and bond orders are Wiberg–Mayer indices in similar orbitals.", "spin_orbit_coupling": "Only degenerate radicals' first-order lowering is counted, from their PBE0 orbitals, or for a free atom from the DFT code's built-in PBE atom."}, "check_against_measurements": "This reaction counts as unchecked, as the check had too few cases like it. On 20 measured enthalpies of splitting dimers (halides of Li, Na, K, Al, Ga, In, Sn and Fe, and Al2Me6), ωB97M-V is off by a mean of 5 kJ/mol (3.1%), and passes the marks that were set beforehand.", "check_of_the_search": "Of 139 random reactions that were searched again, with 2.5 times the effort and other random starts, 0 of 263 species and 2 of 32 saddles came out over 4 kJ/mol lower. The largest fall in a barrier was 41 kJ/mol (13%). The reaction enthalpies moved by a mean of 0.1 kJ/mol (0.04%). That leaves out 1 whose repeat hadn't ended.", "products_less_reactants": {"enthalpy_at_298_K_kJ_per_mol": {"ωB97M-V": 18.5, "PBE0-D3(BJ)": 16.8, "r²SCAN-D4": 16.9, "ωB97M(2)": 15.3, "CCSD(T)": 16.0}, "agreement": "The 5 values agree on its sign. They span 3 kJ/mol, or 17% of ωB97M-V's.", "its_parts_kJ_per_mol": {"ωB97M-V electronic energy": 23.2, "spin–orbit shift": 0.0, "PBE0-D3(BJ) zero-point energy": -2.3, "heating to 298 K": -2.4}, "PBE0-D3(BJ)_entropy_at_298_K_J_per_mol_K": 148, "ωB97M-V_Gibbs_energy_at_1_bar_kJ_per_mol": {"298 K": -26, "500 K": -59, "700 K": -92}, "D3(BJ)_dispersion's_part_of_PBE0's_value_kJ_per_mol": 24.6}, "ceilings_on_the_rate": {"method": "A rough ceiling, as no path was searched: the equilibrium constant, times the rate at which the two products would rejoin if every collision of hard spheres 5 Å across did so, and at most kT/h. A barrier to rejoining, a change of spin or the need to line up makes the real rate lower, perhaps by powers of ten. It's the forward rate alone, in the high-pressure limit, so a small molecule at a reactor's pressure can be far slower, and a surface far faster. The rates aren't checked against measurements, and an error of 10 kJ/mol changes one 8-fold at 300 °C. The methods share their entropies, whose error can be tenfold too, and isn't in the spread.", "200 °C": "In every method it's at the cap that kT/h sets, 10^13.0 per s, so the energies don't limit it.", "300 °C": "In every method it's at the cap that kT/h sets, 10^13.1 per s, so the energies don't limit it.", "400 °C": "In every method it's at the cap that kT/h sets, 10^13.1 per s, so the energies don't limit it."}, "species": [{"species": "[B(vinyl)3]2", "name": "trivinylborane dimer", "formula": "C12H18B2", "spin": "singlet", "starts_relaxed": {"by the learned potential": 80, "by DFT, until clearly higher": 3}, "in_PBE0-D3(BJ)": {"bonds_to_the_centre": [{"ligand": "vinyl", "count": 6, "distances_Å": {"B–C": 1.556}, "bond_order": 1.04, "relaxed_force_constant_N_per_m": 390, "ligand's_intrinsic_charge_e": -0.09}], "angles_degrees": {"C–B–C": [120]}, "distance_between_the_centres_Å": 3.691, "bond_order_between_the_centres": 0.0, "centre's_charge_e": {"intrinsic": 0.25, "Bader": 2.02}, "dipole_moment_D": 0.05, "highest_filled_level_eV": -7.43, "orbital_gap_eV": 5.34, "zero_point_energy_kJ_per_mol": 697.6, "entropy_at_298_K_J_per_mol_K": 585, "strongest_harmonic_infrared_bands_[cm⁻¹,km/mol]": [[770, 150], [1010, 208], [1188, 243], [1458, 328], [1680, 215]], "atoms_Å": "B 0.000 0.000 0.000; C 2.398 0.343 0.824; C 1.174 -0.159 1.009; H 2.657 0.903 -0.068; H 3.192 0.222 1.554; H 1.016 -0.710 1.935; C -0.650 0.704 -2.370; C 0.251 0.661 -1.384; H -1.644 0.285 -2.257; H -0.432 1.142 -3.338; H 1.225 1.089 -1.612; C -1.793 -0.776 1.643; C -1.431 -0.462 0.397; H -2.811 -1.050 1.901; H -1.085 -0.759 2.464; H -2.217 -0.493 -0.355; B 1.022 -2.144 -2.825; C 3.303 -1.293 -3.596; C 2.479 -1.643 -2.606; H 2.990 -1.321 -4.635; H 4.326 -0.976 -3.418; H 2.881 -1.591 -1.596; C -0.783 -2.606 -4.571; C 0.345 -1.986 -4.218; H -1.316 -3.253 -3.882; H -1.219 -2.505 -5.560; H 0.812 -1.361 -4.977; C 0.842 -3.239 -0.528; C 0.263 -2.847 -1.666; H 0.289 -3.734 0.264; H 1.898 -3.079 -0.341; H -0.803 -3.047 -1.759"}}, {"species": "B(vinyl)3", "name": "trivinylborane", "formula": "C6H9B", "spin": "singlet", "starts_relaxed": {"by the learned potential": 48, "by DFT, until clearly higher": 2}, "in_PBE0-D3(BJ)": {"bonds_to_the_centre": [{"ligand": "vinyl", "count": 3, "distances_Å": {"B–C": 1.555}, "bond_order": 1.04, "relaxed_force_constant_N_per_m": 392, "ligand's_intrinsic_charge_e": -0.08}], "angles_degrees": {"C–B–C": [120]}, "centre's_charge_e": {"intrinsic": 0.25, "Bader": 2.02}, "dipole_moment_D": 0.09, "highest_filled_level_eV": -7.72, "orbital_gap_eV": 5.56, "zero_point_energy_kJ_per_mol": 347.7, "entropy_at_298_K_J_per_mol_K": 366, "strongest_harmonic_infrared_bands_[cm⁻¹,km/mol]": [[991, 63], [1015, 91], [1188, 150], [1459, 199], [1680, 139]], "atoms_Å": "B 0.000 0.000 0.000; C 2.047 0.450 -1.463; C 1.259 -0.412 -0.815; H 1.849 1.516 -1.467; H 2.928 0.131 -2.013; H 1.549 -1.459 -0.871; C -0.361 -2.325 0.999; C -0.770 -1.065 0.832; H 0.554 -2.695 0.547; H -0.915 -3.041 1.598; H -1.699 -0.794 1.331; C -1.492 1.943 0.732; C -0.489 1.476 -0.017; H -2.046 1.303 1.410; H -1.801 2.983 0.705; H 0.004 2.202 -0.662"}}], "notes_on_the_results": {"remarks": ["The lowest dimer found is a loose pair, with no bonded bridge."]}, "run_times": ["search over shapes, conformers and spins, with the learned potential OrbMol-v2, 2 runs (16 to 32 atoms): 76 to 600 s each on 4 vCPUs (AMD EPYC).", "PBE0-D3(BJ) relaxations and vibrations, in the DFT code (32 atoms): 240 s on 16 vCPUs (Intel Xeon).", "single points in four functionals, with PBE0's charges and bond orders, in the DFT code (32 atoms): 201 s on 16 vCPUs (AMD EPYC).", "PBE0-D3(BJ) relaxations and vibrations, in the DFT code (16 atoms): 79 s on 8 vCPUs (AMD EPYC).", "single points in four functionals, with PBE0's charges and bond orders, in the DFT code (16 atoms): 70 s on 8 vCPUs (AMD EPYC).", "CCSD(T) in a triple-zeta basis, and MP2 in a quadruple-zeta one, in the DFT code (32 atoms): 68 s on one H200.", "CCSD(T) in a triple-zeta basis, and MP2 in a quadruple-zeta one, in the DFT code (16 atoms): 94 s on 16 vCPUs (AMD EPYC)."]}